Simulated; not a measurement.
{"formula": "CdMnCl6", "space_group": "R-3m", "property": "Bader charges", "method": {"name": "r²SCAN+U+rVV10 (U = 1.7 eV on Mn), with Bader's analysis of the density", "program": "our DFT code", "known_error": "In our tests on over 100 crystals, our DFT code's and VASP's mean charges of an element differed by 0.01 e in the median, and by about 0.3 e at most, in perchlorates, where our DFT code's match a calculation with all the electrons."}, "notes": ["A Bader charge is not an oxidation state: in a salt it's usually smaller, and in an alloy it also counts how the atoms share the space.", "Our own script averages the atoms' charges, and gives any maximum of the density on a bond between two like atoms of a non-metal or metalloid to those atoms.", "The remaining notes are on the crystal's structure and ground state.", "In our tests on five chlorides and bromides, the gap in r²SCAN with a U was up to 1.5 eV too narrow.", "r²SCAN+U+rVV10 can choose the wrong magnetic order, or give one to a crystal that really has none."], "caution": "The crystal's structure or ground state is in some doubt; see the notes after the results.", "values": {"mean_charges_e": {"Cd": 1.23, "Mn": 1.66, "Cl": -0.48}, "mean_basin_volumes_Å3": {"Cd": 16.8, "Mn": 8.4, "Cl": 30.2}}, "structure": {"cell": {"a": 12.267, "c": 6.386}, "sites": [["Cd", "3a", 0, 0, 0], ["Mn", "3b", 0, 0, 0.5], ["Cl", "18h", 0.0878, 0.9122, 0.2889]], "relaxed_in": "r²SCAN+U+rVV10 (U = 1.7 eV on Mn)", "starting_structure": "a calculated one from the Alexandria database"}, "ground_state": {"method": "r²SCAN+U+rVV10", "program": "our DFT code", "energy_above_hull_meV_per_atom": 130, "magnetic_order": "antiferromagnetic"}, "notes_on_the_results": {"notes": ["The basins leave out 26% of the cell, where the density is under 0.001 electrons per bohr³.", "The remaining notes are on the crystal's structure and ground state.", "Another structure of this formula, one built by analogy with a form of FeHfCl₆, in space group P-31c, lies 94 meV per atom below the crystal."]}, "run_times": {"this_property": ["Our DFT code, r²SCAN+U+rVV10 single point with Bader charges (16 atoms, 108 k-points, spin-polarised): 26 s on 16 vCPUs (AMD EPYC)."]}}